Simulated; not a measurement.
{"formula": "Rb2AsBr5", "space_group": "I4mm", "property": "effective masses", "method": {"name": "r²SCAN+rVV10 without spin–orbit coupling or phonons, as the bare bands' conductivity masses, averaged over each edge's carriers at 300 K", "program": "The DFT code and BoltzTraP2 26.3.1", "known_error": "In our tests against HSE06 with spin–orbit coupling, r²SCAN's mean masses were 8% off for the electrons of 12 semiconductors and 13% off for the holes of nine, which were mostly too light."}, "notes": ["A carrier's mass is the harmonic mean over directions.", "The distance to the next band is the least at one k-point, among the states within 0.1 eV of the edge.", "Values are capped at 50 mₑ. A heavier mass is only rough, and the interpolation's noise can make it far too light.", "Coordinates of k are in the reciprocal axes of the conventional cell.", "The remaining notes are on the crystal's structure and ground state.", "The gap of a halide in r²SCAN+rVV10 is typically 25 to 35% too narrow, by our tests."], "values": {"electron_mass_mₑ": 0.66, "electron_masses_by_direction_mₑ": {"in the ab plane": 0.58, "along c": 0.91}, "electron_density_of_states_mass_mₑ": 1.7, "effective_density_of_conduction_states_at_300_K_per_cm3": 5.7e+19, "conduction_bottom_at": "zone-boundary point k = (0.5, 0, 0.5)", "distance_to_the_next_conduction_band_eV": 0.86, "hole_mass_mₑ": 2.1, "hole_masses_by_direction_mₑ": {"in the ab plane": 1.4, "along c": "over 50"}, "hole_density_of_states_mass_mₑ": 5.5, "effective_density_of_valence_states_at_300_K_per_cm3": 3.2e+20, "valence_top_at": "zone-boundary point k = (0.5, 0.5, 0.5)", "distance_to_the_next_valence_band_eV": 0.48}, "structure": {"cell": {"a": 7.789, "c": 9.278}, "sites": [["Rb", "4b", 0, 0.5, 0], ["As", "2a", 0, 0, 0.2403], ["Br", "2a", 0, 0, 0.9874], ["Br", "8c", 0.241, 0.241, 0.2501]], "relaxed_in": "r²SCAN+rVV10", "starting_structure": "a calculated one from the Open Quantum Materials Database"}, "ground_state": {"method": "r²SCAN+rVV10", "program": "dft", "energy_above_hull_meV_per_atom": 31, "magnetic_order": "none"}, "notes_on_the_results": {"notes": ["Holes, whose edge lies at the zone-boundary point k = (0.5, 0.5, 0.5): 1.41 mₑ in the ab plane and 87 along c, with a harmonic mean of 2.10. Their density-of-states mass, with all bands and valleys, is 5.47 mₑ. At the edge's own wavevector, the next band lies 0.88 eV lower. Among the states within 0.1 eV of the edge, that vertical distance falls to about 0.48 eV."]}, "run_times": {"this_property": ["r²SCAN+rVV10 single point with band energies, 2 runs (8 atoms, 32 k-points): 5 s (bands at 5 k-points) and 7 s (bands at 27 k-points) on 4 vCPUs (AMD EPYC).", "r²SCAN+rVV10 single point with band energies, 4 runs (8 atoms, 32 k-points): from 11 s (bands at 161 k-points) to 27 s (bands at 320 k-points) on 16 vCPUs (AMD EPYC), summing to 64 s.", "BoltzTraP2, band interpolation and Boltzmann transport (8 atoms, 2 bands, 408 irreducible k-points): 7 s on 4 vCPUs (Intel Xeon).", "Together these used 18 vCPU-minutes."]}}